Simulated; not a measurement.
{"formula": "Ag5Al3", "space_group": "Pmm2", "property": "relaxed structure and formation energy", "method": {"name": "r²SCAN", "program": "dft", "known_error": "On alloys and other crystals with few anions or none in our tests, it missed measured formation enthalpies by 0.05 eV per atom and volumes by 1.5% on average. Its competing phases and elements may have used any of our builds. Put on one zero, their energies agreed within 0.13 meV per atom in nine of ten, but about one magnetic run in fifty ended in another state."}, "notes": ["A learned potential took the relaxation's first steps, and DFT finished it. No distortion of lower symmetry was looked for, except any that an order of spins or orbitals brings, so the crystal may be unstable against one.", "The hull is built from a list of measured and predicted phases of these elements, in the same method. Most of those were relaxed by a learned potential and then loosely by DFT, which in a few left the potential's cell as it was.", "In our tests the cohesive energies of 22 transition metals missed by 0.4 eV per atom on average, and a compound carries its elements' errors in proportion.", "The states at the Fermi level are averaged over about 0.1 eV.", "A label such as Ag1 counts that element's sites, in the structure's order.", "The formation energy is relative to fcc Ag and fcc Al."], "values": {"formation_energy_eV_per_atom": -0.017, "energy_above_hull_meV_per_atom": 37, "cohesive_energy_eV_per_atom": 3.16, "band_gap_eV": 0.0, "states_at_fermi_level_per_eV_per_atom": 0.3, "unenhanced_sommerfeld_coefficient_mJ_per_K2_per_mol_of_atoms": 0.7, "density_g_per_cm3": 7.78, "volume_Å3_per_atom": 16.54, "magnetic_order": "none", "dimensions_of_bonding": 3, "is_polar": true, "nearest_neighbours_Å": {"Ag–Al": 2.76, "Ag–Ag": 2.77}, "neighbours": {"Ag1": "8 Ag at 2.77 to 2.97 Å and 4 Al at 2.82 Å [cuboctahedron]", "Ag2": "6 Ag (1 at 2.77, 4 at 2.86 and 1 at 2.88 Å) and 6 Al (4 at 2.83 and 2 at 2.97 Å) [cuboctahedron]", "Ag3": "6 Al (1 at 2.76, 4 at 2.78 and 1 at 2.89 Å) and 6 Ag (4 at 2.92 and 2 at 2.97 Å) [cuboctahedron]", "Ag4": "4 Al (2 at 2.76, 1 at 2.80 and 1 at 2.85 Å) and 8 Ag at 2.86 to 3.06 Å [cuboctahedron]", "Al1": "8 Ag (5 at 2.76, 1 at 2.89 and 2 at 2.97 Å) and 4 Al at 2.90 Å [cuboctahedron]", "Al2": "8 Ag at 2.78 to 2.85 Å and 4 Al (2 at 2.90, 1 at 2.94 and 1 at 3.01 Å) [cuboctahedron]"}, "lowest_mixture_of_other_formulas": [{"formula": "AgAl", "space_group": "Pmmn", "share_of_atoms": 0.5, "formation_energy_eV_per_atom": -0.043, "structure_is_from": "Alexandria"}, {"formula": "Ag3Al", "space_group": "R3", "share_of_atoms": 0.5, "formation_energy_eV_per_atom": -0.064, "structure_is_from": "the Materials Project"}], "energy_above_that_mixture_meV_per_atom": 37}, "structure": {"cell": {"a": 3.941, "b": 5.944, "c": 5.65}, "sites": [["Ag", "1a", 0, 0, 0], ["Ag", "1a", 0, 0, 0.491], ["Ag", "1b", 0, 0.5, 0.0227], ["Ag", "2h", 0.5, 0.2571, 0.74], ["Al", "1b", 0, 0.5, 0.5109], ["Al", "2h", 0.5, 0.247, 0.2438]], "relaxed_in": "r²SCAN", "before_relaxation": {"source": "a calculated one from the Alexandria database", "space_group": "Pmm2", "cell": {"a": 3.988, "b": 6.031, "c": 5.694}, "sites": [["Ag", "1a", 0, 0, 0], ["Ag", "1a", 0, 0, 0.4897], ["Ag", "1b", 0, 0.5, 0.0236], ["Ag", "2h", 0.5, 0.2583, 0.7382], ["Al", "1b", 0, 0.5, 0.5096], ["Al", "2h", 0.5, 0.2487, 0.2434]]}}, "notes_on_the_results": {"notes": ["Another structure of this formula, one from Alexandria in space group C2/m, lies 16 meV per atom below the crystal. That structure has a formation energy of −0.032 eV per atom and 16.5 Å³ per atom, and is listed with 8 atoms in its primitive cell. On its own mesh of k-points, that structure's gap is zero in r²SCAN.", "No lower state came from starting with parallel spins."]}, "run_times": {"relaxation_and_ground_state": ["The learned potential PET-MAD, first guess at the structure, which DFT may not use (8 atoms): 18 s on 4 vCPUs (Intel Xeon).", "r²SCAN single point, 5 runs (8 atoms): from 19 s (250 k-points, light settings) to 44 s (648 k-points) on 4 vCPUs (Intel Xeon), summing to 2.7 min.", "r²SCAN relaxation, 2 runs (8 atoms, 6 steps): 17 s (280 k-points) and 17 s (648 k-points) on 16 vCPUs (Intel Xeon).", "r²SCAN single point with band energies (8 atoms, 350 k-points, bands at 300 k-points): 9 s on 16 vCPUs (Intel Xeon).", "Together these used 24 vCPU-minutes."]}}